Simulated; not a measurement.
{"formula": "Fr2MnPo2", "space_group": "Ibam", "property": "magnetocrystalline anisotropy and orbital moments", "method": {"name": "r²SCAN with spin–orbit coupling, in the projected form, by second variation", "program": "dft", "known_error": "On insulators with first-row d³ or high-spin d⁵ ions in our tests, it missed the measured anisotropy by up to 0.35 meV per magnetic atom. On eight of those in the DFT code, second variation missed by up to 0.13 meV, which was half of that crystal's measured value, and gave the wrong sign for one with a tiny anisotropy. r²SCAN has no unique form for spins that can tilt. On 60 random magnets with small cells, in the DFT code but with older PAW data and coarser k-meshes, the spin–orbit part in its multicollinear form, which we trust less, differed from the projected form's by a median of 21%, and had the other sign for 6. In the projected form, second variation came within 10% of self-consistent runs for 56 of the 58 of those that had both."}, "notes": ["These values belong to the calculated collinear order, which may well not be the real one, and another order would have others.", "With so heavy an element, second variation can be a third off a self-consistent result.", "None of the insulators with first-row d³ or high-spin d⁵ ions that we set against measurement had a measured anisotropy over 0.3 meV per magnetic atom. Where the calculated one was larger, PBE and r²SCAN have differed by as much as a factor of two or three.", "The anisotropy is for 0 K, and includes the dipolar energy. We haven't tested the orbital moments against measurements.", "The remaining notes are on the crystal's structure and ground state.", "Nearly all the compounds of Fr and Po from which the hull is built are copies of like elements' compounds, so a missing competing phase is likelier than usual.", "Without spin–orbit coupling, the gap in r²SCAN+rVV10 of a compound of Pb, Bi or Po can be far wider than the real one, as it is in PbTe and Bi₂Te₃.", "With spin–orbit coupling a gap in r²SCAN+rVV10 is usually too narrow, so it needn't be nearer the real one than the gap without.", "r²SCAN+rVV10 can choose the wrong magnetic order, or give one to a crystal that really has none."], "values": {"anisotropy_constant_MJ_per_m3": 0.23, "anisotropy_energy_meV_per_magnetic_atom": 0.34, "easy_axis": "a", "hard_axis": "c", "direction_is_clear_of_the_known_error": false, "orbital_moments_μB": {"spins along a": {"Mn": 0.075}, "spins along b": {"Mn": 0.072}}}, "structure": {"cell": {"a": 8.172, "b": 15.785, "c": 7.33}, "sites": [["Fr", "8j", 0.1691, 0.3545, 0], ["Mn", "4a", 0, 0, 0.25], ["Po", "8j", 0.1816, 0.1006, 0]], "relaxed_in": "r²SCAN+rVV10", "starting_structure": "a guess, made by putting other elements into another crystal's structure, with its cell estimated from like compounds, by learned potentials and a fit to DFT's volumes"}, "ground_state": {"method": "r²SCAN+rVV10", "program": "dft", "energy_above_hull_meV_per_atom": 0, "magnetic_order": "antiferromagnetic"}, "notes_on_the_results": {"notes": ["In the calculated order, spins are opposed in all of the Mn–Mn pairs at 3.67 Å. The real crystal's pattern can be another.", "Spin–orbit coupling is added to the collinear state by second variation. In r²SCAN the spin moments within atomic spheres are Mn ±4.40 μB. Without spin–orbit coupling, and on a rough k-mesh, the gap is about 1.7 eV.", "The easiest direction comes out as a. Spins along b cost 0.343 meV per magnetic atom more, and along c, the hardest, 0.863. The barrier between the first two is K = 0.233 MJ/m³, to within about 0.002 from the k-points and their smearing. In our tests on insulators semilocal functionals have missed by as much as this K, so which direction is easiest is in some doubt.", "In meV per magnetic atom, the energy along b less that along a is made of +0.342 from spin–orbit coupling in second variation and +0.001 from the dipolar fields between the atoms (without a sample's shape). Half the change in each element's spin–orbit energy is Fr −0.022, Mn +0.047, Po +0.308. That splits what two elements cause together equally between them, and would add up to the first part if second order were exact.", "Orbital moments are means over a site's atoms, projected on orthogonalised (Löwdin) atomic orbitals, in second variation, and positive where parallel to the atom's spin.", "The dipolar part is summed over the spin density of the run without spin–orbit coupling. It leaves out each atom's field on itself, taking an atom to be all the points that lie nearest to it. With touching spheres as the atoms, it would be +0.002 meV per magnetic atom, in place of +0.001.", "In its projected form, r²SCAN sees the spin density only along the direction that is being tested, so a tilt of the spins away from that direction has no exchange field.", "The finest k-mesh has 256 points, with a smearing of 0.05 eV. The directions are compared by their free energies at that smearing. The PAW data and the cutoff, of 528 eV, are the defaults of the DFT code."]}, "run_times": {"this_property": ["r²SCAN single point (10 atoms, 32 k-points, spin-polarised): 25 s on 8 vCPUs (Intel Xeon).", "NumPy and SciPy, dipolar sum over the spin density: 12 s on 8 vCPUs (Intel Xeon).", "r²SCAN single point with force-theorem magnetic anisotropy, continued from the converged state, 2 runs (10 atoms, 32 k-points, spin-polarised): 54 s and 2.7 min (256-point k-mesh for the non-self-consistent bands) on 8 vCPUs (Intel Xeon).", "Together these used 34 vCPU-minutes."]}}